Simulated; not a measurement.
{"formula": "PbCuNiF6", "space_group": "P-31c", "property": "magnetic ground state among collinear orders", "method": {"name": "r²SCAN+U (U = 2.4 eV on Ni)", "program": "dft", "known_error": "On oxides and halides with a U in our tests, it told rightly whether a magnet has a net moment or is an antiferromagnet in 158 of 184, missed measured ordered moments by 0.3 μB on average, and gave an order to 10 of 11 that really have none. Its competing phases and elements may have used any of our builds. Put on one zero, their energies agreed within 0.13 meV per atom in nine of ten, but about one magnetic run in fifty ended in another state."}, "notes": ["The moments are spins alone, and a site's is that within a sphere whose radius is about 0.4 of its atom's shortest bond.", "The values with spin–orbit coupling rest on a further run, with no atom moved and the spins started along c. All the others leave it out."], "caution": "Some of these results are doubtful; see the notes after them.", "structure": {"cell": {"a": 5.301, "c": 10.532}, "sites": [["Pb", "2b", 0, 0, 0], ["Cu", "2c", "1/3", "2/3", 0.25], ["Ni", "2d", "2/3", "1/3", 0.25], ["F", "12i", 0.0021, 0.3678, 0.6449]], "relaxed_in": "r²SCAN+U (U = 2.4 eV on Ni)", "starting_structure": "a calculated one from the Alexandria database"}, "values": {"magnetic_order": "antiferromagnetic", "kind_of_order_is_decided_in_this_method": true, "net_moment_μB_per_formula_unit": 0.0, "site_moments_μB": {"Cu": [0.78, -0.78], "Ni": [1.75, -1.75], "F": 0.0}, "with_spin_orbit": {"sizes_of_spin_moments_μB": {"Cu": 0.78, "Ni": 1.74}}, "without_it_on_the_same_k_points": {"sizes_of_spin_moments_μB": {"Cu": 0.78, "Ni": 1.75}}, "list_of_orders_from_another_structure_or_filling": [{"order": "the ground state's order (spins opposed in 2/3 of the Cu–Ni pairs at 3.05 Å and all at 5.28 Å)", "energy_meV_per_magnetic_atom": -52}, {"order": "spins opposed in 2/3 of the Cu–Ni pairs at 3.05 Å and half at 5.28 Å", "energy_meV_per_magnetic_atom": -52}, {"order": "spins opposed in 2/3 of the Cu–Ni pairs at 3.05 Å and none at 5.28 Å", "energy_meV_per_magnetic_atom": -52}, {"order": "spins opposed in 1/3 of the Cu–Ni pairs at 3.05 Å and half at 5.28 Å", "energy_meV_per_magnetic_atom": -52}, {"order": "parallel spins", "energy_meV_per_magnetic_atom": 0}, {"order": "Cu opposed to Ni (spins opposed in all of the Cu–Ni pairs at 3.05 Å and all at 5.28 Å)", "energy_meV_per_magnetic_atom": 1.5}]}, "ground_state": {"method": "r²SCAN+U", "program": "dft", "energy_above_hull_meV_per_atom": 36}, "notes_on_the_results": {"notes": ["By their coarse meshes of k-points, the list's energies can be several meV off.", "Spins are opposed in 2/3 of the Cu–Ni pairs at 3.06 Å. The spins form (102) layers 1.1 to 2.3 Å apart, two up and two down.", "This is the lowest state found from 19 collinear starts. The list's distances and energies, per Cu or Ni atom, are from rougher runs with fewer k-points, on the structure to which parallel spins first relaxed. With the two compared states relaxed and with the full k-points, this state lies 1.1 meV per Cu or Ni atom below parallel spins. The list leaves out further states, from −36 up. In the list, the states at 0 and +1.5 are metals.", "The starting structure's symmetry leaves electrons in a partly filled degenerate level, which this order's lower symmetry splits. Parallel spins weren't found with the same distortion, so the small difference between the two may hold more than a coupling of the spins.", "In its magnetic order, a distortion strains the crystal by up to 2.2% and shifts atoms by up to 0.09 Å, which is averaged out in the structure that is given. Before that averaging, Cu has 6 F (2 at 1.90, 2 at 2.08 and 2 at 2.10 Å); Ni has 6 F (4 at 1.99 and 2 at 2.05 Å).", "The list is from before parallel spins gained 125 meV per Cu or Ni atom, so its differences hold much of that gain, and aren't couplings of the spins.", "The crystal has moments on Cu, which has no U, and in our tests on such compounds the gap in r²SCAN+U was typically a third of HSE06's."]}}